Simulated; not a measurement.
{"formula": "Ca4NiO6", "space_group": "R-3c", "property": "point defect", "of": {"defect": "Nd on Ca's site", "site": ["Ca", "18e", 0.3714, 0, 0.25]}, "method": {"name": "HSE06 supercell at one k-point, with the atoms held where r²SCAN left them after a search in PBEsol, and corrected for its size, with the 4f electrons of Nd held in the core, as many as Nd³⁺ has", "program": "VASP 6.6.1, with our DFT code for the band gap and the permittivities, and pydefect 0.10.1 for the correction", "known_error": "This sort of defect wasn't checked systematically, but donors' levels deeper than 0.1 eV were 0.3 eV from measured ones on average, and anion vacancies' 0.5 eV; any level at which the 4f shell of Nd gains or loses an electron is missing, and so is any charge that needs one."}, "notes": ["Charges from +1 to −1 were calculated, in a supercell of 88 atoms whose images lie 11.1 Å apart. There, at one mean-value k-point, away from Γ, VASP relaxed eleven defect structures with PBEsol, and then, with r²SCAN, the best at each charge that the defect held. A relaxation stops, often at its first step in the second functional, once it is predicted to gain under 4 meV more in the first or 8 meV in the second, and that gain is counted. One that runs out of steps may have up to 50 meV left. The size correction (after Kumagai and Oba) uses a static permittivity of 15.2 to 16.2 by axis. Of two sites it is on the one that is lowest at a charge of +1, by 0.96 eV in PBEsol. Its other charges were started only there, and on another site its levels may differ.", "Only the nearest neighbours are listed, so longer bonds may be left out. The host's Ni may turn high-spin beside a defect, which wasn't sought, so lower states may have been missed.", "In such a compound of Ni, HSE06's gap may be too wide as well as too narrow, and the levels' depths err with it.", "The remaining notes are on the crystal's structure and ground state.", "The gap in r²SCAN is typically 20 to 30% too narrow, by our tests."], "caution": "Some of these results are doubtful; see the notes after them.", "structure": {"cell": {"a": 9.093, "c": 11.075}, "sites": [["Ca", "6a", 0, 0, 0.25], ["Ca", "18e", 0.3714, 0, 0.25], ["Ni", "6b", 0, 0, 0], ["O", "36f", 0.0296, 0.1846, 0.4006]], "relaxed_in": "r²SCAN", "starting_structure": "a guess, made by putting other elements into another crystal's structure, and relaxing or resizing it with learned potentials"}, "values": {"host_band_gap_eV": 3.04, "stable_charges": [1, 0], "further_charges_may_be_stable": true, "transition_levels": [{"charges": "+1/0", "above_valence_band_eV": 1.62, "below_conduction_band_eV": 1.42}]}, "ground_state": {"method": "r²SCAN", "program": "our DFT code", "energy_above_hull_meV_per_atom": 0, "magnetic_order": "none"}, "notes_on_the_results": {"notes": ["VASP then ran HSE06 on two of the defect's structures and on the perfect cell, with the atoms held. Those are the states that were stable in r²SCAN or might become so, and the hybrid hasn't tested any other charge. The valence-band top is the perfect cell's highest level, moved by r²SCAN's step from its k-point to the true top, and the gap of 3.0 eV is HSE06's by our DFT code.", "As the Fermi level rises through the gap, the defect's charge goes from +1 to 0. (+1/0) lies 1.62 eV above the valence-band top and 1.42 eV below the conduction-band bottom. No negative state was found to be stable in the gap (but no starting structure put a second electron into the first one's distortion).", "Counting from the valence-band top, the study from r²SCAN's energies, in the same gap, has (+1/0) at 2.12 eV. That study's energy at a charge of 0 isn't plain r²SCAN's, whose self-interaction tends to spread a carrier. The trapped electron's energy is taken from its orbital, as calculated in the same structure without that carrier.", "At a charge of +1, it has 8 O at 2.42 to 2.55 Å, where Ca had 8 O at 2.41 to 2.57 Å. At a charge of 0, with one unpaired electron and 70% of the atoms' spin on one Ni, it has 8 O at 2.39 to 2.56 Å, where Ca had 8 O at 2.41 to 2.57 Å.", "With self-interaction taken out, the study in r²SCAN traps an electron 0.92 eV from the conduction-band bottom, at a charge of 0. Methods can differ by half an eV or more on such a carrier, even on one structure.", "The 4f electrons of Nd are held in the core, so any band edge, level or trapping that they would bring is left out. At a charge of −1 the extra electrons spread widely from each of the search's usual starting structures that settled in PBEsol, whose conduction band lies too low. So four distorted starting structures were relaxed again at a k-point where that band lies 0.12 eV higher. None gave a settled structure with those electrons localised in the gap. A DX centre isn't ruled out."]}, "run_times": {"this_property": ["Our DFT code, r²SCAN single point (22 atoms, 32 k-points): 10 s on 4 vCPUs (Intel Xeon).", "Our DFT code, HSE06 single point (22 atoms, 32 k-points): 48 s on 16 vCPUs (Intel Xeon).", "Our DFT code, r²SCAN single point with band energies (22 atoms, 108 k-points, bands at 4 k-points): 24 s on 4 vCPUs (Intel Xeon).", "Our DFT code, r²SCAN DFPT Γ-point phonons, permittivity and Born charges with their ground state (22 atoms, 54 k-points, further k-points of its own for the field's response): 97 s on 16 vCPUs (Intel Xeon).", "pydefect, finite-size charge corrections, 15 runs: 2 to 3 s each on 4 vCPUs (AMD EPYC), summing to 41 s.", "Its runs, timed or not, include those on the perfect crystal, and the semilocal search for the defect's structures."]}}